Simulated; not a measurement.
{"step": "CHNH2* → CHNH* + H*", "face": "IrSi(011)", "about": "Part of a network of reactions for the thermal atomic layer deposition of IrSi on itself. The slab was cut from the crystal at rev-vdW-DF2's lattice (a = 5.556, b = 3.295, c = 6.265 Å), and is 7.4 Å thick, with its lowest 50% of atoms held and Si outermost. In rev-vdW-DF2 it had the lowest surface energy, by only 1 to 3%, of 38 endings of 9 low-index faces that aren't polar, each in its smallest cell, at chemical potentials midway between those of the film's equilibria with its two neighbouring solids. In rev-vdW-DF2's tests of this slab with Cl, CO and an adatom, a finer k-mesh than the energies' moved an energy of adsorption by up to 0.03 eV (1.6%), and more held layers by 0.07 eV (4.1%), where the percentages are of those energies' mean size.", "method": "Plane-wave PAW DFT in our DFT code. rev-vdW-DF2 made the structures and vibrations, from starts that learned potentials proposed, and r²SCAN+rVV10, optB88-vdW and RPBE are single points on those structures. optB88-vdW is close kin to rev-vdW-DF2, so their agreement shows little, and RPBE has no dispersion, so it binds large fragments too weakly. A star marks what is adsorbed. Each fragment is alone in its cell on a clean face, where a film that grows is crowded and rough. Energies are electronic, with no zero-point energy unless they say so. The slab is Ir48Si48, with its lowest 48 atoms held, in a cell of 1.57 nm² by 22.5 Å, with a dipole correction. Its k-mesh is 2×2 shifted for structures and 2×2 shifted for energies, which are extrapolated from a Gaussian smearing of 0.2 eV. Each energy had a search for lower electronic states. rev-vdW-DF2's also tested for a magnet, and the other methods have spin only where it found one. Wavenumbers are with the slab held still, so by the reduced mass the stretch of a bond to one of its atoms is too low, by up to about half where that atom is much the lighter. Reactants and products are each at their lowest found, and apart, from runs that aren't among those timed here. Atoms count as bonded within 1.22 times the sum of their covalent radii plus 0.1 Å, and hollows of different stacking aren't told apart.", "search": "The learned potential PET-MAD began 18 scans and 40 guesses with the bonds half made, and refined the lowest, which it also tried at 24 other places. Another learned potential climbed from 32 copies of the lowest tops. DFT tried 2 of the lowest paths, and a lower one may exist. Moves between sites and conformers are taken to be faster than the step. One calculator jumped between all these structures, which is the likely cause of any warning on its trajectory's energy.", "known_errors": ["Against 15 barriers of small molecules on Ru, Rh, Ir and NiAl, derived from measurements (three are those of functionals that match molecular beams, one of them RPBE), the mean absolute error was 0.41 eV (46% of the mean size) in rev-vdW-DF2, 0.50 (55%) in r²SCAN+rVV10, 0.35 (39%) in optB88-vdW and 0.16 (18%) in RPBE. On average rev-vdW-DF2 put the 7 from the gas 0.56 eV (77%) too low, the 5 splittings on the surface 0.29 eV (31%) too low and the 3 recombinations 0.28 eV (22%) too high. In rev-vdW-DF2, 29 differences between them of over 0.2 eV (0.87 on average) were 58% off, and 86% had the right sign. So rev-vdW-DF2 missed our pass mark (0.2 eV and 25%, with differences under 50% off and 85% right in sign). RPBE met it. Trends between faces are barely tested. No measured case had a halogen, a precursor or a large ligand, or was on Mo or a silicide.", "A random 162 steps were searched again on PET-MAD alone, about three times as hard and from another seed. In rev-vdW-DF2 its top was over 0.1 eV lower (about 14% of a typical barrier) in 24, and that much higher in 11. Only 10 of the lower ones were converged saddles that lead to the products, and those were at most 0.5 eV lower.", "As a test of the program alone, VASP made r²SCAN+rVV10 single points on the same structures for 1099 steps of smaller fragments without spin. Its barriers differed from our DFT code's by a mean 0.004 eV (0.6% of their mean size), and by at most 0.03."], "outcome": "The top is a saddle that was converged on DFT's forces, with a negative curvature along its mode. DFT relaxations from its two sides gave the structures before and after it. Those could stop at 0.05 eV/Å, so either may be a shelf and no true minimum.", "top_above_the_reactants_eV": {"rev-vdW-DF2": 0.81, "r²SCAN+rVV10": 0.78, "optB88-vdW": 0.93, "RPBE": 0.88, "range": "0.15 eV, 18% of their mean size (0.15 eV without RPBE)"}, "reaction_energy_eV": {"rev-vdW-DF2": -0.36, "r²SCAN+rVV10": -0.45, "optB88-vdW": -0.35, "RPBE": -0.34, "range": "0.11 eV, 29% of their mean size (0.10 eV without RPBE)", "signs": "agree"}, "rates": {"about": "By transition-state theory, at kT/h over the highest in free energy of the top and the two sides, with no tunnelling, diffusion or count of equivalent paths. Where two fragments meet, a constant is per site, and is to be multiplied by both coverages. The adsorbate's atoms vibrate harmonically on a rigid slab, with imaginary modes and those under 50 cm⁻¹ raised to that, which understates the entropy of what is loosely bound.", "°C": [200, 300, 400], "forward": {"rev-vdW-DF2_zero_point_change_to_the_top_eV": -0.19, "rev-vdW-DF2_prefactor_over_the_top_at_300_°C_per_s": "6.1e+12", "log10_rate_constant_per_s": {"rev-vdW-DF2": [6.1, 7.3, 8.2], "r²SCAN+rVV10": [6.5, 7.6, 8.5], "optB88-vdW": [4.8, 6.3, 7.3], "RPBE": [5.4, 6.7, 7.7], "range": [1.7, 1.3, 1.2], "range_without_RPBE": [1.7, 1.3, 1.2]}}, "backward": {"rev-vdW-DF2_zero_point_change_to_the_top_eV": -0.05, "rev-vdW-DF2_prefactor_over_the_top_at_300_°C_per_s": "3.3e+12", "log10_rate_constant_per_s": {"rev-vdW-DF2": [0.5, 2.6, 4.1], "r²SCAN+rVV10": [0.0, 2.2, 3.7], "optB88-vdW": [-0.6, 1.7, 3.3], "RPBE": [0.0, 2.2, 3.8], "range": [1.1, 0.9, 0.8], "range_without_RPBE": [1.1, 0.9, 0.8]}}}, "in_rev-vdW-DF2": {"apart": {"CHNH2*": "C to 1 Ir and 1 Si; N to 1 Si", "CHNH*": "C to 1 Ir; N to 1 Si", "H*": "H to 1 Ir"}, "along_the_path": {"before": {"eV_against_the_top_on_the_structures_mesh": -0.78, "parting_N3–H5_Å": 1.03, "bonded": "C to 1 Ir and 1 Si; N to 1 Si"}, "top": {"eV_against_the_top_on_the_structures_mesh": 0.0, "parting_N3–H5_Å": 1.36, "bonded": "C to 1 Ir and 1 Si; N to 1 Si; H to 1 Ir"}, "after": {"eV_against_the_top_on_the_structures_mesh": -0.85, "parting_N3–H5_Å": 2.56, "bonded": "C to 1 Ir and 1 Si; N to 1 Si; H to 1 Ir"}}, "at_the_top": {"bonds_to_the_slab_Å": {"C1–Si(s)": [1.89], "C1–Ir(s)": [2.17], "N3–Si(s)": [1.88], "H5–Ir(s)": [1.9]}, "own_bonds_Å": {"C1–H2": 1.09, "C1–N3": 1.49, "N3–H4": 1.03}, "bader_charge_e": -1.08, "bader_charges_e": {"C1": -0.48, "H2": 0.06, "N3": -1.26, "H4": 0.38, "H5": 0.22}, "work_function_eV": {"clean": 4.95, "with_it": 4.54}, "d_band_centre_of_the_bonded_atoms_when_clean_eV": -2.1, "largest_move_of_a_slab_atom_Å": 0.29, "wavenumbers_cm-1": "1328i 231 360 431 567 585 684 804 908 1093 1118 1236 1314 3050 3343", "structure_Å": "C1 0.00 0.00 1.19; H2 -0.67 0.47 1.91; N3 0.43 -1.37 1.57; H4 0.40 -1.60 2.57; H5 1.58 -1.40 0.84; Ir(s) -0.82 -0.29 -0.79; Si(s) 1.25 0.89 0.09; Si(s) -0.08 -2.40 0.08; Ir(s) 1.88 -1.24 -1.02"}}, "run_times": ["a search for a fragment's poses with the learned potential PET-MAD (101 atoms): 148 s on 16 vCPUs (AMD EPYC).", "a search for a step's saddles with the learned potential PET-MAD (101 atoms): 1,055 s on 16 vCPUs (AMD EPYC).", "rev-vdW-DF2 search for a saddle and its ends in our DFT code, with the learned potential PET-MAD choosing the steps (101 atoms): 1,263 s on 16 vCPUs (Intel Xeon).", "rev-vdW-DF2 relaxation of a slab in our DFT code (96 atoms): 55 s on 16 vCPUs (AMD EPYC).", "rev-vdW-DF2 single point on a slab in our DFT code, with a search for lower electronic states, 3 runs (96 to 101 atoms): 24 to 327 s each on 16 vCPUs (AMD EPYC, Intel Xeon).", "r²SCAN+rVV10 single point on a slab in our DFT code, with a search for lower electronic states, 2 runs (96 to 101 atoms): 126 to 336 s each on 16 vCPUs (AMD EPYC, Intel Xeon).", "optB88-vdW single point on a slab in our DFT code, with a search for lower electronic states, 2 runs (96 to 101 atoms): 24 to 39 s each on 16 vCPUs (AMD EPYC).", "RPBE single point on a slab in our DFT code, with a search for lower electronic states, 2 runs (96 to 101 atoms): 22 to 161 s each on 16 vCPUs (AMD EPYC, Intel Xeon).", "searches for saddles and their ends with a learned potential, and not DFT (101 atoms): 25 s on one shared H100.", "rev-vdW-DF2 force constants of an adsorbate by finite differences in our DFT code (101 atoms): 1,481 s on 16 vCPUs (Intel Xeon)."]}